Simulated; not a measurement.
{"material": "amorphous SiO₂/largely crystalline HfO₂ with an oxide layer of 50% C and 50% Dy", "family": "dipole layers between amorphous silica and largely crystalline hafnia", "design": {"dopant": "Dy", "codopant": "C", "share": 50}, "added_cations_1e14_per_cm2": {"C": 3.63, "Dy": 3.63}, "method": "Learned potentials made this structure. NEP89 quenched the two films, and PET-MAD relaxed them, and then, with every mass set to 25 u, melted the middle of the stack at 5000 K, held it at 3200 K for 4.5 ps, cooled it to 1400 K in 9 ps and then to 100 K, and relaxed it. r²SCAN in our DFT code at 500 eV (PAW, Γ point, dipole correction) then relaxed it for up to 12 steps, towards 0.12 eV/Å. Atoms tagged 0 stayed where the potentials put them, and those tagged 2 moved as one body. The undoped stacks' and crystalline oxides' values were calculated beforehand in our DFT code, with the same PAW files. A threshold shift is the vacuum step of a blank, which is the same stack with a layer of HfO₂, less this stack's. The learned potential is poor for open 4f shells, so it melted Y in place of Dy, and only the DFT relaxation tells the two apart. There Dy is trivalent, with its 4f electrons held in the core, so their levels are left out of the gap. In trials with C alone, no chain of bonds joined the silica to the hafnia in 12 of 16 cells. The shift of such a cell is that of two separate faces with the oxide between them, and not of a bonded gate stack. About half of the carbon was free CO₂.", "check_against_measurements": "This method missed its check: for six elements, differences between mean shifts were 0.32 V off, where 0.25 was allowed and predicting no change gives 0.44. That supports a large change's direction, and not its size. The other quantities are unchecked. No measured shift was compared for C. Measured with Dy alone, in other stacks: about −0.25 V from a 1 nm cap, of which an unknown share reached the interface (Van Elshocht et al., Journal of Vacuum Science and Technology B 27, 209, 2009).", "limits": "There is no silicon channel, gate metal or fixed charge, and the layer was put at the interface by hand. The potentials have no explicit long-range electrostatics. PET-MAD's energies favour large dipoles more than r²SCAN's do, so it probably exaggerates differences between layers. The slab's free faces can set its gap. The melt's height is fixed by an assumed volume for each oxide, which the added thickness mostly repeats.", "note": "This is one small glass. Its step scatters from glass to glass by 0.6 to 1.2 V, depending on the layer, so only the mean of many is a prediction. A state's shares are as our DFT code divides it among the atoms, and another division would give other shares.", "caution": "Some of these results are doubtful; see the notes after them.", "zero_of_the_shifts": "The blank only adds HfO₂ to HfO₂, which should shift nothing, yet its vacuum step lies 0.26 ± 0.05 V from that of the stack with no layer, for an unknown cause. So the zero of these shifts is unsure by about that much, and those from the blank were mostly more negative than the measured ones.", "threshold_shift_of_all_cells_V": {"mean": -0.302, "standard_error": 0.087, "cells": 124, "mean_from_the_stack_with_no_layer": -0.033}, "r2SCAN": {"vacuum_step_hafnia_less_silica_eV": -3.868, "slab_gap_eV": 2.673, "highest_filled_state_shares": {"O": 0.95, "Si": 0.03, "Hf": 0.0, "C": 0.0, "Dy": 0.02}, "lowest_empty_state_shares": {"O": 0.4, "Si": 0.0, "Hf": 0.6, "C": 0.0, "Dy": 0.0}, "threshold_shift_V": 1.945, "largest_force_left_eV_per_angstrom": 0.104, "dopants": {"C": {"effective_coordination_number": 2.66, "oxygen_bond_angstrom": 1.247, "share_of_its_oxygens_on_Si": 0.0, "share_of_its_oxygens_on_Hf": 0.45}, "Dy": {"effective_coordination_number": 4.53, "oxygen_bond_angstrom": 2.224, "share_of_its_oxygens_on_Si": 0.3, "share_of_its_oxygens_on_Hf": 0.5}}, "Si_O_Si_bridges": 45, "oxygens_on_one_Si": 6, "O_O_bonds": 0}, "structure_from_the_learned_potentials": {"cell_angstrom": [10.5, 10.5, 30.0], "elements": "O O O O O Si O Si O O O O Si O Si O Si O Si O O O O Si O Si Si Si O Si O O O Si O Si Si O Si Si O O Si O O Si O Si O O O O O O O Si Si O O O O Si O O O O O O Si O O Si O O O O Hf O Hf Hf Hf Hf O O O O O O O Hf O O O O O O Hf O Hf Hf O O O O O O Hf O O O O Hf O Hf O O O Hf O Hf O O O O Hf O O O O O Hf Hf Hf O O Hf Hf O O Hf O Hf Hf Hf O C Dy C C O O O O Dy Dy O O O O C O Dy O O O O", "tags": "1110100010101001100111111110100100011111110100100011001110100000010000101121112222212122212111212212111121221121212122222211221222121111121121121111111111111111111111", "positions_angstrom": [[4.45, 1.674, 10.492], [2.444, 7.711, 9.953], [5.016, 5.219, 12.242], [7.817, 4.798, 8.099], [10.145, 4.286, 12.481], [1.522, 1.25, 6.348], [5.402, 3.393, 7.842], [4.64, 0.647, 6.479], [5.556, 10.149, 12.841], [2.52, 8.545, 5.528], [3.997, 4.696, 9.863], [1.077, 5.396, 6.829], [4.492, 0.365, 9.554], [9.558, 6.74, 8.06], [8.636, 4.002, 6.943], [9.361, 0.989, 9.248], [2.468, 7.63, 11.57], [3.071, 0.876, 6.234], [10.462, 2.067, 8.702], [3.674, 8.518, 12.18], [1.172, 8.315, 12.228], [7.607, 6.698, 9.918], [5.263, 2.42, 12.976], [9.162, 5.16, 13.468], [8.849, 2.413, 11.339], [10.215, 9.014, 12.248], [3.972, 9.837, 13.108], [1.106, 8.886, 6.246], [7.99, 5.876, 12.503], [4.436, 5.568, 5.847], [0.708, 10.421, 5.785], [0.487, 2.897, 10.029], [4.964, 9.688, 5.846], [10.241, 6.297, 6.641], [1.336, 2.779, 5.743], [6.365, 9.668, 11.535], [3.679, 4.848, 11.464], [7.634, 0.109, 11.212], [4.012, 2.041, 12.046], [9.005, 0.853, 10.843], [2.588, 6.026, 11.814], [9.438, 4.914, 10.096], [2.011, 4.146, 6.375], [10.203, 10.467, 11.494], [1.316, 8.785, 7.872], [4.153, 4.334, 8.327], [3.223, 0.716, 12.615], [5.995, 3.208, 6.318], [0.04, 7.7, 5.863], [4.352, 5.691, 7.468], [9.962, 6.213, 14.337], [9.314, 7.943, 11.408], [7.597, 3.036, 6.212], [9.241, 5.176, 5.973], [3.004, 10.22, 9.414], [9.887, 3.646, 11.008], [7.922, 7.138, 11.45], [9.753, 3.099, 7.684], [6.759, 8.143, 11.889], [5.626, 4.54, 5.453], [3.855, 8.33, 7.767], [4.02, 8.399, 6.137], [4.667, 7.1, 5.401], [5.421, 1.825, 5.714], [1.115, 1.322, 7.893], [5.454, 9.736, 10.196], [2.792, 3.655, 7.728], [5.012, 0.698, 8.064], [2.661, 8.774, 8.789], [3.067, 4.83, 5.333], [3.076, 3.391, 11.939], [8.626, 5.834, 9.029], [9.62, 8.41, 20.374], [6.822, 5.12, 18.546], [2.247, 2.014, 24.666], [7.058, 7.525, 19.729], [2.389, 1.539, 18.874], [5.83, 0.183, 20.982], [7.497, 8.412, 24.239], [2.245, 5.825, 23.143], [0.496, 8.413, 24.241], [0.497, 3.161, 24.241], [7.497, 6.938, 22.851], [5.901, 8.041, 17.023], [0.496, 9.663, 22.656], [4.038, 5.393, 18.992], [0.497, 1.69, 22.851], [5.747, 7.266, 24.665], [0.497, 4.413, 22.658], [5.576, 6.758, 18.668], [9.244, 9.706, 24.612], [3.007, 1.719, 17.002], [1.124, 2.842, 19.684], [7.611, 6.903, 16.131], [9.245, 2.014, 24.664], [4.003, 2.698, 19.216], [3.997, 8.411, 24.242], [7.495, 1.689, 22.85], [4.949, 2.3, 17.266], [5.746, 5.825, 23.143], [9.258, 5.626, 21.023], [3.73, 10.439, 18.787], [1.988, 8.517, 20.298], [6.108, 3.157, 20.735], [2.246, 7.265, 24.667], [7.66, 10.361, 19.042], [5.745, 0.576, 23.14], [9.246, 7.264, 24.666], [4.437, 7.817, 20.062], [7.544, 9.091, 15.938], [3.994, 4.411, 22.66], [0.434, 9.809, 20.567], [7.496, 9.662, 22.655], [4.291, 4.182, 20.57], [3.994, 9.661, 22.658], [6.772, 2.135, 18.313], [2.244, 9.706, 24.615], [2.245, 0.576, 23.141], [0.496, 6.939, 22.852], [9.246, 0.577, 23.14], [5.746, 2.015, 24.666], [5.745, 4.457, 24.617], [2.273, 0.492, 20.952], [3.447, 7.55, 17.676], [7.496, 3.161, 24.241], [3.996, 1.689, 22.852], [0.652, 0.146, 18.598], [3.996, 6.938, 22.855], [7.494, 4.412, 22.658], [2.243, 4.456, 24.618], [7.5, 4.804, 20.43], [9.246, 5.826, 23.142], [7.809, 9.085, 20.576], [5.684, 5.625, 21.039], [0.816, 5.765, 18.964], [0.356, 4.391, 20.526], [3.961, 9.664, 20.551], [9.246, 4.455, 24.614], [9.134, 0.451, 21.044], [7.388, 1.682, 20.189], [5.747, 9.707, 24.614], [2.612, 6.893, 19.297], [7.587, 0.439, 17.083], [3.996, 3.161, 24.242], [4.681, 6.055, 15.018], [10.422, 5.881, 17.953], [7.886, 3.929, 16.668], [0.388, 9.991, 17.441], [7.017, 7.985, 16.351], [9.632, 4.907, 17.847], [8.753, 3.19, 20.215], [5.738, 3.593, 16.035], [3.663, 9.468, 14.625], [6.042, 4.177, 13.721], [3.759, 9.566, 16.67], [1.338, 9.534, 16.771], [8.503, 1.914, 16.353], [9.706, 9.203, 13.743], [2.372, 6.116, 15.179], [3.518, 6.09, 15.088], [9.678, 9.842, 17.106], [9.692, 7.99, 15.41], [5.601, 0.538, 16.609], [8.186, 4.269, 14.46], [10.492, 6.921, 17.29], [2.264, 5.332, 20.959]]}, "structure_after_r2SCAN": {"cell_angstrom": [10.5, 10.5, 30.0], "elements": "O O O O O Si O Si O O O O Si O Si O Si O Si O O O O Si O Si Si Si O Si O O O Si O Si Si O Si Si O O Si O O Si O Si O O O O O O O Si Si O O O O Si O O O O O O Si O O Si O O O O Hf O Hf Hf Hf Hf O O O O O O O Hf O O O O O O Hf O Hf Hf O O O O O O Hf O O O O Hf O Hf O O O Hf O Hf O O O O Hf O O O O O Hf Hf Hf O O Hf Hf O O Hf O Hf Hf Hf O C Dy C C O O O O Dy Dy O O O O C O Dy O O O O", "tags": "1110100010101001100111111110100100011111110100100011001110100000010000101121112222212122212111212212111121221121212122222211221222121111121121121111111111111111111111", "positions_angstrom": [[4.527, 1.64, 10.53], [2.443, 7.705, 9.958], [5.158, 5.202, 12.216], [7.817, 4.798, 8.099], [10.34, 4.339, 12.407], [1.522, 1.25, 6.348], [5.402, 3.393, 7.842], [4.64, 0.647, 6.479], [5.647, 10.174, 12.824], [2.52, 8.545, 5.528], [4.034, 4.692, 9.872], [1.077, 5.396, 6.829], [4.542, 0.345, 9.559], [9.558, 6.74, 8.06], [8.636, 4.002, 6.943], [9.365, 1.011, 9.278], [2.552, 7.635, 11.564], [3.071, 0.876, 6.234], [10.462, 2.067, 8.702], [3.757, 8.55, 12.143], [1.266, 8.303, 12.275], [7.65, 6.715, 9.948], [5.38, 2.426, 13.0], [9.388, 5.212, 13.401], [8.953, 2.435, 11.4], [10.325, 9.045, 12.23], [4.072, 9.846, 13.086], [1.106, 8.886, 6.246], [8.155, 5.922, 12.514], [4.436, 5.568, 5.847], [0.708, 10.421, 5.785], [0.543, 2.899, 10.002], [4.964, 9.688, 5.846], [10.241, 6.297, 6.641], [1.336, 2.779, 5.743], [6.459, 9.681, 11.525], [3.788, 4.851, 11.473], [7.737, 0.123, 11.273], [4.114, 2.047, 12.071], [9.09, 0.878, 10.878], [2.729, 6.048, 11.858], [9.442, 4.905, 10.09], [2.011, 4.146, 6.375], [10.318, 10.498, 11.488], [1.316, 8.785, 7.872], [4.153, 4.334, 8.327], [3.312, 0.742, 12.683], [5.995, 3.208, 6.318], [0.04, 7.7, 5.863], [4.352, 5.691, 7.468], [10.238, 6.229, 14.268], [9.41, 7.99, 11.389], [7.597, 3.036, 6.212], [9.241, 5.176, 5.973], [3.053, 10.19, 9.466], [9.973, 3.661, 10.977], [8.024, 7.178, 11.452], [9.753, 3.099, 7.684], [6.86, 8.166, 11.922], [5.626, 4.54, 5.453], [3.855, 8.33, 7.767], [4.02, 8.399, 6.137], [4.667, 7.1, 5.401], [5.421, 1.825, 5.714], [1.115, 1.322, 7.893], [5.563, 9.746, 10.182], [2.792, 3.655, 7.728], [5.012, 0.698, 8.064], [2.661, 8.774, 8.789], [3.067, 4.83, 5.333], [3.191, 3.402, 11.976], [8.626, 5.834, 9.029], [10.088, 8.434, 20.297], [7.317, 5.16, 18.488], [2.766, 1.986, 24.603], [7.475, 7.627, 19.628], [2.937, 1.514, 18.829], [6.372, 0.138, 20.914], [8.016, 8.383, 24.176], [2.764, 5.797, 23.081], [1.015, 8.384, 24.179], [1.016, 3.133, 24.178], [8.016, 6.91, 22.788], [6.399, 8.032, 16.91], [1.015, 9.635, 22.594], [4.519, 5.386, 18.916], [1.016, 1.662, 22.789], [6.267, 7.238, 24.602], [1.016, 4.385, 22.596], [6.036, 6.774, 18.564], [9.763, 9.677, 24.55], [3.524, 1.662, 16.959], [1.693, 2.804, 19.713], [8.201, 6.91, 16.187], [9.764, 1.986, 24.602], [4.532, 2.7, 19.151], [4.516, 8.383, 24.18], [8.014, 1.661, 22.788], [5.449, 2.304, 17.183], [6.265, 5.797, 23.08], [9.769, 5.612, 20.966], [4.289, 10.426, 18.75], [2.461, 8.502, 20.187], [6.63, 3.161, 20.656], [2.765, 7.237, 24.605], [8.202, 10.417, 18.937], [6.264, 0.548, 23.078], [9.765, 7.236, 24.604], [4.87, 7.755, 20.005], [8.112, 9.087, 15.95], [4.513, 4.383, 22.597], [0.929, 9.796, 20.487], [8.015, 9.634, 22.592], [4.785, 4.196, 20.491], [4.513, 9.633, 22.595], [7.265, 2.161, 18.224], [2.763, 9.678, 24.553], [2.765, 0.548, 23.079], [1.016, 6.911, 22.789], [9.765, 0.548, 23.077], [6.265, 1.987, 24.603], [6.265, 4.429, 24.555], [2.8, 0.456, 20.908], [3.999, 7.547, 17.601], [8.015, 3.133, 24.179], [4.516, 1.661, 22.79], [1.177, 0.172, 18.556], [4.515, 6.91, 22.792], [8.013, 4.384, 22.595], [2.762, 4.428, 24.555], [8.003, 4.807, 20.349], [9.766, 5.797, 23.08], [8.277, 9.145, 20.473], [6.197, 5.617, 20.977], [1.327, 5.634, 18.868], [0.864, 4.353, 20.476], [4.456, 9.608, 20.488], [9.765, 4.426, 24.552], [9.648, 0.466, 20.987], [7.91, 1.714, 20.078], [6.266, 9.679, 24.552], [3.07, 6.881, 19.16], [8.131, 0.495, 16.963], [4.515, 3.132, 24.18], [4.9, 6.123, 14.922], [10.981, 5.914, 17.839], [8.331, 4.024, 16.543], [0.932, 10.037, 17.375], [7.576, 7.987, 16.339], [10.109, 5.052, 17.6], [9.29, 3.21, 20.086], [6.15, 3.654, 15.984], [3.841, 9.426, 14.61], [6.282, 4.172, 13.624], [4.318, 9.581, 16.592], [1.891, 9.566, 16.74], [9.014, 2.006, 16.294], [9.849, 9.234, 13.741], [2.63, 6.615, 14.925], [3.762, 6.386, 14.905], [10.228, 9.929, 17.011], [10.252, 8.006, 15.339], [6.126, 0.555, 16.504], [8.451, 4.287, 14.386], [11.214, 7.007, 17.284], [2.772, 5.332, 20.905]]}, "notes_on_the_results": {"known_limit": "Where our DFT code holds a lanthanide's 4f shell in the core, it uses pslibrary's PAW files with an added f projector. That projector was set by agreement with VASP, so a repeat in VASP isn't wholly independent. "}, "run_times": ["melt and quench of 2 cells with the learned potential PET-MAD, 64 runs (166 atoms): 3,417 to 6,874 s each on 4 vCPUs (AMD EPYC, Intel Xeon).", "r²SCAN relaxation in our DFT code, 124 runs (166 atoms): 164 to 922 s each on 16 vCPUs (AMD EPYC, Intel Xeon).", "HSE06 single point in our DFT code, 4 runs (166 atoms): 474 to 797 s each on 16 vCPUs (AMD EPYC, Intel Xeon)."]}